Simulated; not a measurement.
{"formula": "Ti2Pt9Sn", "space_group": "P4/mmm", "property": "Mössbauer parameters", "of": {"nucleus": "119Sn"}, "method": {"name": "r²SCAN", "program": "dft", "known_error": "In our tests its isomer shifts missed 27 measured ones by 0.12 mm/s on average, and its splittings were typically a quarter off, and too large for tin(II)."}, "notes": ["The parameters are for atoms at rest. Velocities are for the γ ray of 23.87 keV. The splitting has the sign of eQVzz, for the excited level's tabulated quadrupole moment Q of −132 mb (Stone, IAEA, INDC(NDS)-0833, 2021).", "The isomer shift is against CaSnO₃ or SnO₂, from the density at the nucleus by a straight line that is fitted to the measured shifts of 27 sites. How well it ranks similar crystals hasn't been tested.", "Spin–orbit coupling is left out, which can move the gradients at and beside Pt and Sn. In our tests it moved some heavy elements' by next to nothing, and Bi's in Bi₂Se₃ by over half."], "structure": {"cell": {"a": 3.953, "c": 11.898}, "sites": [["Ti", "2g", 0, 0, 0.3355], ["Pt", "1c", 0.5, 0.5, 0], ["Pt", "2e", 0, 0.5, 0.5], ["Pt", "2h", 0.5, 0.5, 0.3373], ["Pt", "4i", 0, 0.5, 0.177], ["Sn", "1a", 0, 0, 0]], "relaxed_in": "r²SCAN", "starting_structure": "a calculated one from the Alexandria database"}, "values": {"sites": {"Sn": {"isomer_shift_mm_per_s": 1.42, "quadrupole_splitting_mm_per_s": -0.34, "Vzz_1e21_V_per_m2": 4.1, "asymmetry": 0, "Vzz_axis": "along c"}}}, "ground_state": {"method": "r²SCAN", "program": "dft", "energy_above_hull_meV_per_atom": 0, "magnetic_order": "none"}, "notes_on_the_results": {"notes": ["By Löwdin's projections, Sn's valence shell holds 1.45 s and 2.68 p electrons, of which the p orbital along the axis of Vzz holds 0.89 electrons, and the two across it 0.89 each on average. These counts move charge from anions to cations, so they compare only between sites with like neighbours, and to about 0.03 electron. In our tests an imbalance of under 0.2 electron followed the gradient poorly. In a few test crystals an s electron was worth about +3.6 mm/s of shift, and a p electron −0.4."]}, "run_times": {"this_property": ["r²SCAN single point with electric field gradients (12 atoms, 1,014 k-points): 14 s on 16 vCPUs (AMD EPYC).", "r²SCAN single point with electric field gradients (12 atoms, 486 k-points): 24 s on 4 vCPUs (AMD EPYC).", "r²SCAN single point (12 atoms, 486 k-points): 31 s on 4 vCPUs (AMD EPYC).", "Together these used 7.4 vCPU-minutes."]}}